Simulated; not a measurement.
{"material": "amorphous B₄₂Si₄₀Al₁₁Zn₇ oxide", "nominal_atomic_percent": {"Al": 4.13, "B": 15.76, "O": 62.48, "Si": 15.01, "Zn": 2.63}, "how_its_cells_were_made": "The learned potential PET-MAD-S 1.6 cooled 6 melts of about 100 atoms (starting temperature 3800 to 4300 K) at 110 to 120 K/ps, with its pressure corrected to DFT's, to 45% of their starting temperature, and then to 300 K in a few ps. VASP, in r²SCAN+rVV10 without spin, then relaxed each glass's atoms and volume at 0 K. Springs kept the hot anions from pairing. So fast a quench leaves more disorder than a real glass has, and the composition may really crystallise or unmix.", "cell": "Number 3 of 6. One cell's values scatter about the glass's.", "atoms_in_the_cell": {"Al": 4, "B": 16, "O": 63, "Si": 15, "Zn": 3}, "structure": {"method": "A learned potential's quench, last relaxed in r²SCAN+rVV10 by our DFT code.", "cubic_cell_side_angstrom": 11.007, "positions_angstrom": {"Al": [[7.42, 0.05, 3.79], [5.67, 4.54, 6.53], [3.04, 9.01, 6.73], [5.8, 1.36, 6.93]], "B": [[0.38, 2.77, 2.93], [0.3, 2.02, 0.61], [2.96, 0.73, 7.18], [4.67, 3.82, 1.99], [7.73, 10.73, 1.02], [3.69, 3.01, 7.71], [9.12, 0.75, 6.94], [4.63, 6.63, 10.42], [7.67, 2.37, 5.55], [0.49, 0.66, 7.16], [5.51, 8.74, 3.26], [10.12, 10.32, 8.56], [4.9, 1.57, 1.36], [0.55, 8.1, 5.89], [9.37, 5.34, 0.7], [5.14, 10.09, 5.19]], "O": [[10.71, 2.77, 4.08], [10.25, 8.47, 5.67], [10.92, 8.92, 3.18], [3.35, 7.53, 7.66], [10.36, 1.2, 6.6], [7.17, 10.66, 10.75], [2.13, 10.28, 2.96], [10.73, 1.15, 10.74], [4.9, 4.94, 2.71], [4.44, 8.88, 5.63], [3.25, 2.87, 8.95], [9.87, 5.3, 4.33], [3.29, 10.51, 7.55], [9.08, 10.49, 1.16], [0.16, 4.18, 6.26], [8.39, 4.32, 9.09], [9.93, 9.82, 9.79], [5.89, 10.78, 6.2], [5.78, 7.42, 3.21], [8.19, 6.93, 9.16], [8.98, 10.61, 7.78], [4.51, 9.27, 2.52], [6.19, 9.6, 4.17], [6.16, 0.76, 8.6], [6.46, 8.28, 7.71], [1.96, 7.36, 9.97], [4.21, 10.98, 4.5], [7.44, 5.4, 3.28], [1.7, 1.19, 6.86], [5.57, 5.71, 5.16], [3.98, 1.72, 7.03], [7.34, 1.66, 4.41], [3.97, 0.79, 1.95], [0.34, 10.69, 8.12], [8.72, 7.63, 3.72], [8.63, 3.41, 5.57], [6.09, 4.3, 10.53], [9.63, 6.0, 1.86], [4.09, 4.11, 7.06], [5.39, 2.68, 2.04], [6.99, 0.06, 2.08], [6.21, 5.79, 7.67], [1.15, 3.02, 0.19], [1.42, 3.66, 2.7], [6.36, 2.93, 6.27], [0.84, 6.76, 6.05], [1.71, 5.43, 8.1], [1.7, 5.54, 0.83], [8.49, 4.29, 0.68], [11.0, 1.89, 1.94], [7.96, 1.34, 6.66], [8.84, 10.23, 4.3], [3.57, 3.78, 1.08], [1.52, 9.02, 5.95], [5.18, 1.41, 0.02], [5.79, 7.17, 10.04], [3.99, 6.95, 0.56], [1.86, 7.96, 1.68], [7.64, 2.15, 10.33], [3.92, 5.78, 9.53], [0.6, 10.0, 0.85], [10.18, 5.94, 7.9], [10.02, 5.76, 10.57]], "Si": [[2.34, 6.99, 0.52], [1.11, 9.29, 2.2], [10.07, 3.87, 5.09], [9.24, 5.71, 9.15], [6.51, 1.01, 10.17], [6.67, 6.99, 8.67], [10.32, 10.62, 0.15], [1.94, 4.01, 1.21], [3.7, 10.61, 3.01], [9.66, 8.87, 4.21], [0.48, 5.55, 7.04], [8.92, 6.08, 3.31], [5.93, 5.86, 3.57], [2.68, 6.54, 8.74], [7.59, 3.77, 10.42]], "Zn": [[6.97, 10.07, 7.74], [4.39, 3.75, 10.08], [5.33, 7.35, 6.34]]}}, "density": {"method": "The volume that VASP's r²SCAN+rVV10 gave after the learned potential's quench.", "known_error": "It was 4% from the measured density (root mean square) in 45 oxide glasses and dense films.", "g_per_cm3": 2.37}, "thermal_conductivity": {"method": "Calculated by the harmonic theory of Allen and Feldman, in r²SCAN+rVV10 without spin, by our plane-wave PAW DFT code. That relaxed the cell's atoms again at its volume, to 0.003 eV/Å, and found its force constants by perturbation theory, at 500 eV and Γ. They were interpolated to 4×4×4 wavevectors, with the long-ranged forces of the Born charges. A mode's diffusivity sums its couplings to the others by the heat flux, and we gave that sum's delta function a Gaussian's standard deviation of 1.7 meV, which is four spacings of the lower half of the modes. The modes have Bose–Einstein statistics, and the structure is frozen at every temperature. Anharmonicity, the long free paths of sound waves, any electrons' heat and a film's interfaces are left out.", "known_error": "It usually reads low, and it failed its check on films. For about 55 bulk oxide glasses at room temperature, it gave a median 0.8 of the measured value, and 0.65 to 1.1 for eight in ten. About a quarter of those were measured as diffusivities, which we multiplied by our own heat capacities. For 19 oxide and nitride films the median was 0.8 too, but that range was 0.5 to 1.6, and it predicted the changes between one laboratory's films no better than assuming none. In–Zn and In–Ga–Zn oxides read 0.45 to 0.75, and no oxide of Hf or Zr could be checked. Other temperatures are nearly unchecked, and the cold values can be much lower still, as Si₃N₄'s was at 100 K.", "at_300_k_w_per_m_k": 0.739, "along_x_y_and_z_at_300_k_w_per_m_k": [0.761, 0.702, 0.754], "by_temperature_w_per_m_k": {"100 K": 0.373, "150 K": 0.509, "200 K": 0.608, "250 K": 0.682, "300 K": 0.739, "400 K": 0.82, "500 K": 0.874, "600 K": 0.911}}, "dielectric_response": {"method": "Perturbation theory in r²SCAN+rVV10 by our DFT code, on a shifted 2×2×2 mesh, with the ions' part from the harmonic modes at Γ. One soft mode can dominate that part in a cell.", "known_error": "These weren't themselves checked against measurements. In 356 oxide cells both constants were a median 2% above those of a method in VASP, whose static constant erred by about 25% against measured oxides. That one was 1.6 to 1.8 times too high for five of nine films with much La or Zr, and only 0.4 to 0.6 of the four highest measured constants, those of Nb₂O₅, SrTa₂O₆, LaLuO₃ and a bismuth borate.", "electronic_dielectric_constant": 2.28, "static_dielectric_constant": 4.55, "mean_born_charges_e": {"Al": 2.74, "B": 2.21, "O": -1.6, "Si": 3.24, "Zn": 2.02}}, "run_times": ["r²SCAN+rVV10 relaxation, perturbation theory with a field and Allen–Feldman sums in our DFT code (101 atoms): 411 s on 16 vCPUs (AMD EPYC)."]}